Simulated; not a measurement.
{"formula": "HgSiPH", "space_group": "P3m1", "property": "electric field gradients and quadrupole couplings", "method": {"name": "r²SCAN+rVV10", "program": "dft", "known_error": "These runs use's own PAW data, which differ from the ground state's."}, "notes": ["The gradients are for atoms at rest. Vzz is the tensor's principal value of largest size. A coupling is the size of eQVzz/h, for the isotope's tabulated quadrupole moment Q (Stone, IAEA, INDC(NDS)-0833, 2021).", "Spin–orbit coupling is left out, which can move the gradients at and beside Hg. In our tests it moved some heavy elements' by next to nothing, and Bi's in Bi₂Se₃ by over half.", "We haven't compared a gradient at Hg with measurement, so the known error doesn't cover it.", "Our tests had no ²H.", "The remaining notes are on the crystal's structure and ground state.", "The gap in r²SCAN+rVV10 is typically 20 to 30% too narrow, by our tests."], "caution": "The crystal's structure or ground state is in some doubt; see the notes after the results.", "values": {"sites": {"Hg": {"Vzz_1e21_V_per_m2": 5.53, "asymmetry": 0.0, "Vzz_axis": "along c", "isotope": "201Hg", "quadrupole_coupling_size_MHz": 51.7, "highest_NQR_line_MHz": 25.9}, "Si": {"Vzz_1e21_V_per_m2": -3.17, "asymmetry": 0.0}, "P": {"Vzz_1e21_V_per_m2": -5.37, "asymmetry": 0.0}, "H": {"Vzz_1e21_V_per_m2": 1.26, "asymmetry": 0.0, "isotope": "2H", "quadrupole_coupling_size_MHz": 0.087, "highest_NQR_line_MHz": 0.065}}}, "structure": {"cell": {"a": 3.49, "c": 7.856}, "sites": [["Hg", "1a", 0, 0, 0], ["Si", "1b", "1/3", "2/3", 0.4833], ["P", "1c", "2/3", "1/3", 0.609], ["H", "1b", "1/3", "2/3", 0.2934]], "relaxed_in": "r²SCAN+rVV10", "starting_structure": "a calculated one from the Alexandria database"}, "ground_state": {"method": "r²SCAN+rVV10", "program": "dft", "energy_above_hull_meV_per_atom": 61, "magnetic_order": "none"}, "notes_on_the_results": {"notes": ["The remaining notes are on the crystal's structure and ground state.", "The crystal's relaxation moved far from the starting structure.", "The crystal's relaxation began in space group Cm with 4 atoms in the primitive cell, and ended within 0.03 Å of the higher symmetry of space group P3m1."]}, "run_times": {"this_property": ["r²SCAN+rVV10 single point with electric field gradients (4 atoms, 432 k-points): 30 s on 4 vCPUs (Intel Xeon)."]}}